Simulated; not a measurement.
{"formula": "P4N3Cl11", "space_group": "R3", "property": "band gap", "method": {"name": "HSE06, without phonons or spin–orbit coupling, but for the values that name the coupling", "program": "dft", "known_error": "In our tests on crystals of molecules or rare-gas atoms, HSE06's gap was 2 to 4.6 eV narrower than our G₀W₀'s and 3.8 narrower than one measured band gap, though 0.3 above one edge of absorption."}, "notes": ["Coordinates of k are in the reciprocal axes of the conventional cell."], "values": {"band_gap_eV": 4.28, "gap_type": "direct", "valence_top_at": "Γ", "conduction_bottom_at": "Γ", "least_direct_gap_eV": 4.28, "band_gap_with_spin_orbit_eV": 4.25}, "structure": {"cell": {"a": 10.598, "c": 14.17}, "sites": [["P", "3a", 0, 0, 0], ["P", "9b", 0.021, 0.5441, 0.6849], ["N", "9b", 0.0536, 0.1616, 0.0362], ["Cl", "3a", 0, 0, 0.6249], ["Cl", "3a", 0, 0, 0.857], ["Cl", "9b", 0.0169, 0.729, 0.6714], ["Cl", "9b", 0.1751, 0.4106, 0.9012], ["Cl", "9b", 0.2153, 0.4466, 0.123]], "relaxed_in": "r²SCAN+rVV10", "starting_structure": "a measured one from the Crystallography Open Database"}, "ground_state": {"method": "r²SCAN+rVV10", "program": "dft", "energy_above_hull_meV_per_atom": 18, "band_gap_eV": 3.42, "magnetic_order": "none"}, "notes_on_the_results": {"notes": ["The valence bands are as high at the zone-boundary point k = (0, 0.5, 1), to within 0.01 eV.", "The gap with spin–orbit coupling is HSE06's, less the 0.03 eV that the coupling takes from the gap in r²SCAN on this structure."]}, "run_times": {"this_property": ["HSE06 single point with band energies (18 atoms, 3×3×3 k-mesh, bands at 3 k-points): 38 s on 16 vCPUs (Intel Xeon).", "r²SCAN single point (18 atoms, 3×3×3 k-mesh): 17 s on 4 vCPUs (Intel Xeon).", "r²SCAN single point (18 atoms, 108 k-points): 9 s on 16 vCPUs (Intel Xeon).", "r²SCAN single point with band energies (18 atoms, 3×3×3 k-mesh, bands at 34 k-points): 18 s on 16 vCPUs (Intel Xeon).", "r²SCAN single point with band energies (18 atoms, 3×3×3 k-mesh, bands at 10 k-points): 31 s on 4 vCPUs (Intel Xeon).", "r²SCAN+SOC single point with band energies (18 atoms, 3×3×3 k-mesh, with a search for the band edges over many further k-points): 57 s on 16 vCPUs (Intel Xeon).", "Together these used 36 vCPU-minutes.", "Of these, the runs added for a study of the band edges with spin–orbit coupling (methods run: r²SCAN, r²SCAN+SOC) used 26 vCPU-minutes.", "A calculation may also rest on runs that weren't added for it."]}}